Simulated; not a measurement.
{"formula": "MnSb2O6", "space_group": "P-31m", "property": "Raman spectrum", "method": {"name": "harmonic modes at Γ, from force constants by displacements in r²SCAN+U, and Raman tensors by perturbation theory in PBEsol, with Placzek's formula for a powder's areas at 532 nm and 300 K, off resonance", "program": "The DFT code, with our own scripts for the modes, their symmetries and their areas", "known_error": "In our tests on 11 magnets with a gap, ten of them with a U, half of 62 measured Raman lines were met within 1.2%, and nine in ten within 3.8%."}, "notes": ["Strongest means of largest area. Widths aren't calculated, and a narrow line may stand taller.", "At third order the DFT code takes a magnet only in a GGA without a U, whose gap is usually far too narrow, and the response may then be several times too large. So the lines' areas, the permittivity and any longitudinal frequency are unsettled, and nothing that rests on them counts as a value.", "Only a few kinds of bond are examined in naming a mode's motion, so it may also stretch others.", "Scattering by magnons is left out.", "The values leave out spin–orbit coupling.", "The remaining notes are on the crystal's structure and ground state.", "A real form can lie above another if it is made at high pressure or temperature. DFT can also misrank two forms, as r²SCAN puts rutile above anatase, and hcp Co above bcc.", "In our tests on oxides of divalent Mn or Ni, the gap in r²SCAN with a U was mostly too narrow, by up to 1.8 eV.", "r²SCAN+U can choose the wrong magnetic order, or give one to a crystal that really has none."], "caution": "Some of these results are doubtful; see the notes after them.", "values": {"lines_allowed_by_symmetry": 6, "strongest_line_cm-1": null, "strongest_line_percent_of_area": null, "strongest_line_efficiency_1e-9_per_cm_per_sr": null, "total_efficiency_1e-9_per_cm_per_sr": null, "lines": [{"frequency_cm-1": 263, "symmetry": "Eg", "area_percent_of_strongest": null, "kinetic_energy_and_motion": "O 83%, Sb 17%"}, {"frequency_cm-1": 325, "symmetry": "Eg", "area_percent_of_strongest": null, "kinetic_energy_and_motion": "Sb 78%, O 22%"}, {"frequency_cm-1": 373, "symmetry": "A1g", "area_percent_of_strongest": null, "kinetic_energy_and_motion": "O 100%"}, {"frequency_cm-1": 524, "symmetry": "Eg", "area_percent_of_strongest": null, "kinetic_energy_and_motion": "O 100%; stretches Sb–O"}, {"frequency_cm-1": 645, "symmetry": "Eg", "area_percent_of_strongest": null, "kinetic_energy_and_motion": "O 95%; stretches Sb–O"}, {"frequency_cm-1": 649, "symmetry": "A1g", "area_percent_of_strongest": null, "kinetic_energy_and_motion": "O 100%; stretches Sb–O"}], "optical_modes_by_where_symmetry_allows_them": {"Raman": "2A1g + 4Eg", "infrared": "3A2u + 4Eu", "neither Raman nor infrared": "A1u + 2A2g"}, "mean_electronic_permittivity_in_PBEsol": null}, "structure": {"cell": {"a": 5.219, "c": 4.66}, "sites": [["Mn", "1a", 0, 0, 0], ["Sb", "2d", "1/3", "2/3", 0.5], ["O", "6k", 0.3576, 0, 0.2698]], "relaxed_in": "r²SCAN+U (U = 1.7 eV on Mn)", "starting_structure": "a measured one from the Crystallography Open Database"}, "ground_state": {"method": "r²SCAN+U", "program": "dft", "energy_above_hull_meV_per_atom": 27, "magnetic_order": "antiferromagnetic"}, "notes_on_the_results": {"notes": ["By the unsettled areas, the line of largest area, at 649 cm⁻¹ and of symmetry A1g, has an efficiency of 4971 × 10⁻⁹ per cm and steradian, and 76% of the area of all the lines. Together, they have 6517 × 10⁻⁹ per cm and steradian.", "In the vibration at 649 cm⁻¹, with the largest move of an atom taken as 0.1 Å, the first-order changes of length include +0.07 Å for Sb–O (1.99 Å long) and −0.09 Å for Mn–O (2.25 Å long).", "The Raman tensors hadn't quite settled with the k-points and the real-space grids. The DFT code bounds their error by 19% of the largest entry, and a strength goes as their square.", "With a least direct gap of only 0.69 eV in PBEsol, the Raman strengths are rough, and in our test a gap of 1.2 eV gave ZnO the wrong strongest line. They grow fast as a gap narrows, so any error in the gap shows in them, and a laser of 2.33 eV that is near the real gap, or above it, gives other strengths, by resonance.", "A separate calculation of its harmonic spectrum, by frozen waves, found no imaginary mode at its own wavevectors.", "The remaining notes are on the crystal's structure and ground state.", "The crystal lies 27 meV per atom above another structure of this formula, a measured one (COD 1530956) in space group P321.", "In rougher runs, whose k-points may differ, another magnetic order lies only 2.1 meV per Mn above the one that is given, and has a gap in r²SCAN+U that is about 0.3 eV narrower."]}, "run_times": {"this_property": ["r²SCAN+U finite-difference Γ-point phonons with their ground state (18 atoms, 75 k-points, spin-polarised): 2.9 min on 16 vCPUs (AMD EPYC).", "PBEsol single point, 3 runs (18 atoms, spin-polarised): from 7 s (48 k-points) to 11 s (196 k-points) on 4 vCPUs (AMD EPYC), summing to 28 s.", "PBEsol DFPT Raman tensors and χ⁽²⁾ with their ground state (18 atoms, 75 k-points, 144-point k-mesh for the field's response in a reduced basis, spin-polarised): 28 min on 16 vCPUs (AMD EPYC).", "PBEsol single point with band energies (18 atoms, 196 k-points, bands at 72 k-points, spin-polarised): 9 s on 16 vCPUs (AMD EPYC).", "PBEsol single point with band energies (18 atoms, 196 k-points, bands at 3 k-points, spin-polarised): 12 s on 4 vCPUs (AMD EPYC).", "Together these used 8.4 vCPU-hours."]}}